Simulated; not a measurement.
{"formula": "IrF4", "space_group": "Fdd2", "property": "dielectric response", "method": {"name": "r²SCAN finite displacements for the vibrations and the Born charges, by forces and Berry phases, and HSE06 perturbation theory for the electronic permittivity, at 0 K, in its magnetic order", "program": "dft", "known_error": "In our tests of this method on magnetic insulators in which HSE06 gave a value, most of them with a U, the electronic permittivity was typically 5% from the measured one (12 crystals, whose mean errors reached 10%), and the static one typically 7% (15, many measured at room temperature, whose mean errors reached 21%), but no tested crystal had a moment on a 4d or 5d metal."}, "notes": ["Perturbation theory here doesn't take r²SCAN with spin, so the electronic permittivity is HSE06's, on the same structure.", "The indices and the reflectance, at normal incidence, hold well below the gap and above the vibrations, and the polarisability is by Clausius and Mossotti's relation. A single permittivity is a mean over directions, and the single index and the reflectance follow from the mean electronic permittivity. The principal indices are listed lowest first, and the birefringence is their spread.", "Tensors have x along a and y in the plane of a and b, and a Born tensor is that of the atom at its site's listed position, with a row for each direction of the field. An element's sites are numbered in the structure's order.", "The listed frequencies are harmonic, at Γ and transverse, with each degenerate set given once. Stability away from Γ wasn't calculated.", "The static permittivity is for a cell that keeps its shape, so it leaves out any part from a piezoelectric strain.", "The remaining notes are on the crystal's structure and ground state.", "The ground state's two gaps alone don't show whether spin–orbit coupling has inverted the bands.", "With spin–orbit coupling a gap in r²SCAN is usually too narrow, unless the bands are inverted, so it needn't be nearer the real one than the gap without.", "The magnetic orders were compared without spin–orbit coupling, which is strong on Ir, and can change which is lowest.", "r²SCAN can choose the wrong magnetic order, or give one to a crystal that really has none."], "caution": "Some of these results are doubtful; see the notes after them.", "values": {"static_permittivity": 4.46, "electronic_permittivity": 2.96, "ionic_permittivity": 1.5, "refractive_index": 1.72, "principal_refractive_indices": [1.622, 1.758, 1.775], "birefringence": 0.153, "reflectance_below_the_gap": 0.07, "electronic_polarisability_Å3_per_formula_unit": 6.04, "static_permittivity_tensor": [[4.78, 0, 0], [0, 5.04, 0], [0, 0, 3.56]], "electronic_permittivity_tensor": [[3.15, 0, 0], [0, 3.09, 0], [0, 0, 2.63]], "born_charges_e": [{"site": "Ir", "mean": 3.53, "tensor": [[3.44, -0.26, 0], [-1.42, 3.75, 0], [0, 0, 3.39]]}, {"site": "F1", "mean": -1.03, "tensor": [[-0.84, -1.09, -0.61], [-0.81, -1.42, -0.79], [-0.23, -0.15, -0.83]]}, {"site": "F2", "mean": -0.73, "tensor": [[-0.88, 0.35, -0.52], [0.41, -0.46, 0.23], [-0.41, 0.27, -0.86]]}], "infrared_active_frequencies_cm-1": [114, 119, 127, 136, 160, 188, 201, 213, 248, 252, 280, 371, 392, 406, 512, 518, 564, 666, 670, 683], "permittivity_that_each_adds": [0.05, 0.02, 0.01, 0.19, 0.03, 0.09, 0.15, 0.0, 0.0, 0.01, 0.0, 0.0, 0.01, 0.09, 0.26, 0.37, 0.04, 0.03, 0.08, 0.07], "other_optical_frequencies_cm-1": [139, 193, 230, 264, 395, 554, 652], "highest_polar_longitudinal_frequency_cm-1": 713}, "structure": {"cell": {"a": 9.235, "b": 9.684, "c": 5.727}, "sites": [["Ir", "8a", 0, 0, 0], ["F", "16b", 0.1246, 0.1688, 0.9963], ["F", "16b", 0.1232, 0.4196, 0.7175]], "relaxed_in": "r²SCAN", "starting_structure": "a calculated one from the Materials Project"}, "ground_state": {"method": "r²SCAN", "program": "dft", "energy_above_hull_meV_per_atom": 0, "magnetic_order": "ferromagnetic"}, "notes_on_the_results": {"notes": ["Of the 1.50 that the ions add to the mean permittivity, 0.37 comes from the vibration at 518 cm⁻¹ (kinetic energy 87% F and 13% Ir), 0.26 from that at 512 cm⁻¹ (91% F) and 0.19 from that at 136 cm⁻¹ (91% F). The polar vibrations' mean frequency, weighted by what each adds and taken over inverse squares, is 255 cm⁻¹. That leaves out those under 127 cm⁻¹, which together add only 0.07.", "The lowest optical vibration's kinetic energy is 66% F and 34% Ir, and the highest one's 92% F.", "Spin–orbit coupling may invert the bands, and these values, which leave it out, could then be far off.", "Where the gap without exact exchange is narrow or closed, as it is here, HSE06's electronic permittivity can be far off.", "For comparison, the crystal was relaxed again and calculated wholly in PBEsol, with a U of 2.5 eV on Ir. Its volume there is 2.7% larger. That gives a mean electronic permittivity of 3.79 and a static one of 4.96, with the lowest vibration at 106 cm⁻¹. That relaxation, and any run in PBEsol with phonons or Berry phases, count in this record's times, but not in its values.", "The remaining notes are on the crystal's structure and ground state.", "Without a U, the gap in r²SCAN of a compound with moments on an open d shell can be several times too narrow."]}, "run_times": {"this_property": ["r²SCAN finite-difference Γ-point phonons with their ground state (10 atoms, 7×7×7 k-mesh, spin-polarised): 4.0 min on 16 vCPUs (AMD EPYC).", "r²SCAN single point with Berry-phase polarisation (10 atoms, 7×7×7 k-mesh, spin-polarised): 54 s on 4 vCPUs (AMD EPYC).", "r²SCAN single point with Berry-phase polarisation, 15 runs (10 atoms, 7×7×7 k-mesh, spin-polarised): 39 to 54 s each on 16 vCPUs (AMD EPYC), summing to 12 min.", "HSE06 single point (10 atoms, 4×4×4 k-mesh, spin-polarised): 40 s on 16 vCPUs (AMD EPYC).", "HSE06 DFPT permittivity and Born charges with their ground state (10 atoms, 4×4×4 k-mesh, spin-polarised): 8.4 min on 32 vCPUs (AMD EPYC).", "PBEsol+U single point, 6 runs (10 atoms, spin-polarised): from 5 s (45 k-points, light settings) to 22 s (360 k-points) on 4 vCPUs (AMD EPYC), summing to 63 s.", "PBEsol+U search for the lowest filling of the orbitals, 2 runs (10 atoms, 3×3×3 k-mesh, spin-polarised, light settings): 3 to 19 s each on 4 vCPUs (AMD EPYC).", "PBEsol+U relaxation (10 atoms, 189 k-points, spin-polarised, 6 steps): 12 s on 16 vCPUs (AMD EPYC).", "PBEsol+U single point with band energies (10 atoms, 288 k-points, bands at 162 k-points, spin-polarised): 14 s on 16 vCPUs (AMD EPYC).", "PBEsol+U single point with band energies, 2 runs (10 atoms, 288 k-points, spin-polarised): 16 s (bands at 15 k-points) and 18 s (bands at 19 k-points) on 4 vCPUs (AMD EPYC).", "PBEsol+U DFPT Γ-point phonons, permittivity and Born charges with their ground state (10 atoms, 192 k-points, 384-point k-mesh for the field's response in a reduced basis, spin-polarised): 6.5 min on 16 vCPUs (AMD EPYC).", "Together these used 11 vCPU-hours."]}}